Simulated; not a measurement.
{"material": "amorphous Al₆₀Y₄₀ oxide", "nominal_atomic_percent": {"Al": 24.0, "O": 60.0, "Y": 16.0}, "how_its_cells_were_made": "The learned potential PET-MAD-S 1.6 cooled 6 melts of about 100 atoms (starting temperature 3200 to 4100 K) at 70 to 89 K/ps, with its pressure corrected to DFT's, to 45% of their starting temperature, and then to 300 K in a few ps. VASP, in r²SCAN+rVV10 without spin, then relaxed each glass's atoms and volume at 0 K. Springs kept the hot anions from pairing. So fast a quench leaves more disorder than a real glass has, and the composition may really crystallise or unmix.", "cell": "Number 2 of 6. One cell's values scatter about the glass's.", "atoms_in_the_cell": {"Al": 24, "O": 60, "Y": 16}, "structure": {"method": "A learned potential's quench, last relaxed in r²SCAN+rVV10 by our DFT code.", "cubic_cell_side_angstrom": 10.756, "positions_angstrom": {"Al": [[4.11, 5.93, 2.72], [9.43, 8.38, 6.27], [6.2, 0.91, 7.99], [1.07, 6.85, 6.41], [0.44, 9.99, 9.77], [10.01, 2.18, 9.42], [10.4, 9.05, 3.39], [7.54, 9.96, 1.74], [6.88, 3.09, 10.45], [5.05, 2.93, 2.6], [4.31, 10.67, 2.24], [0.46, 3.69, 6.66], [2.59, 6.21, 0.21], [9.4, 0.61, 6.99], [7.55, 2.27, 2.56], [10.07, 0.45, 1.25], [1.96, 8.98, 1.32], [5.31, 0.2, 10.5], [3.45, 6.3, 8.13], [5.06, 1.17, 4.94], [1.12, 6.31, 2.77], [6.76, 7.26, 3.16], [1.65, 3.89, 9.22], [1.01, 9.75, 5.59]], "O": [[9.69, 3.64, 5.7], [3.06, 9.44, 2.57], [10.06, 8.66, 9.74], [7.38, 6.52, 1.72], [0.2, 1.85, 1.97], [2.4, 7.45, 7.37], [2.63, 10.15, 6.04], [7.18, 6.68, 4.76], [2.63, 6.28, 3.66], [6.42, 3.08, 1.45], [5.91, 10.67, 1.4], [5.81, 10.02, 9.05], [9.56, 5.62, 10.74], [2.31, 3.44, 7.6], [3.68, 10.73, 0.35], [6.19, 4.55, 9.77], [10.34, 5.59, 3.09], [6.0, 1.7, 9.89], [4.28, 0.99, 8.04], [1.46, 5.38, 1.29], [8.79, 3.3, 3.15], [1.18, 5.21, 5.87], [10.09, 6.87, 6.82], [4.0, 2.31, 5.62], [2.3, 7.9, 0.04], [6.49, 2.67, 7.62], [1.31, 2.56, 5.43], [0.38, 10.48, 4.13], [7.72, 5.0, 6.73], [6.22, 2.18, 3.84], [0.68, 8.0, 2.31], [9.95, 0.58, 10.19], [7.51, 6.96, 8.95], [4.42, 4.34, 3.37], [4.34, 5.24, 7.0], [5.02, 8.46, 6.18], [4.7, 7.28, 8.84], [7.82, 8.58, 6.85], [4.85, 10.46, 4.0], [3.09, 2.99, 10.06], [3.84, 1.71, 2.33], [10.36, 9.84, 6.73], [5.01, 7.28, 3.31], [8.82, 1.06, 5.41], [8.62, 3.11, 10.05], [1.22, 8.08, 5.11], [0.97, 10.32, 0.74], [0.58, 2.95, 10.35], [10.52, 1.77, 7.73], [1.76, 10.43, 8.73], [7.14, 9.0, 3.14], [9.48, 9.62, 1.98], [8.31, 0.91, 1.79], [2.53, 5.47, 9.37], [7.54, 8.83, 0.36], [4.16, 5.99, 0.98], [6.18, 0.59, 6.15], [8.04, 0.45, 8.07], [9.39, 8.23, 4.54], [0.05, 4.32, 8.3]], "Y": [[3.52, 8.49, 4.54], [8.82, 5.18, 8.72], [7.98, 9.19, 9.04], [10.19, 4.12, 1.33], [4.6, 3.32, 8.48], [9.34, 7.54, 0.81], [3.75, 9.33, 8.1], [9.15, 5.69, 4.95], [6.07, 6.6, 10.62], [2.33, 1.29, 7.15], [6.3, 6.68, 6.97], [10.42, 1.97, 4.17], [2.24, 1.63, 0.68], [7.54, 2.92, 5.84], [6.73, 9.49, 5.19], [3.09, 4.2, 5.32]]}}, "density": {"method": "The volume that VASP's r²SCAN+rVV10 gave after the learned potential's quench.", "known_error": "It was 4% from the measured density (root mean square) in 45 oxide glasses and dense films.", "g_per_cm3": 4.04}, "thermal_conductivity": {"method": "Calculated by the harmonic theory of Allen and Feldman, in r²SCAN+rVV10 without spin, by our plane-wave PAW DFT code. That relaxed the cell's atoms again at its volume, to 0.003 eV/Å, and found its force constants by perturbation theory, at 500 eV and Γ. They were interpolated to 4×4×4 wavevectors, with the long-ranged forces of the Born charges. A mode's diffusivity sums its couplings to the others by the heat flux, and we gave that sum's delta function a Gaussian's standard deviation of 1.3 meV, which is four spacings of the lower half of the modes. The modes have Bose–Einstein statistics, and the structure is frozen at every temperature. Anharmonicity, the long free paths of sound waves, any electrons' heat and a film's interfaces are left out.", "known_error": "It usually reads low, and it failed its check on films. For about 55 bulk oxide glasses at room temperature, it gave a median 0.8 of the measured value, and 0.65 to 1.1 for eight in ten. About a quarter of those were measured as diffusivities, which we multiplied by our own heat capacities. For 19 oxide and nitride films the median was 0.8 too, but that range was 0.5 to 1.6, and it predicted the changes between one laboratory's films no better than assuming none. In–Zn and In–Ga–Zn oxides read 0.45 to 0.75, and no oxide of Hf or Zr could be checked. Other temperatures are nearly unchecked, and the cold values can be much lower still, as Si₃N₄'s was at 100 K.", "at_300_k_w_per_m_k": 1.01, "along_x_y_and_z_at_300_k_w_per_m_k": [1.06, 0.99, 0.983], "by_temperature_w_per_m_k": {"100 K": 0.469, "150 K": 0.676, "200 K": 0.825, "250 K": 0.932, "300 K": 1.01, "400 K": 1.11, "500 K": 1.16, "600 K": 1.2}}, "dielectric_response": {"method": "Perturbation theory in r²SCAN+rVV10 by our DFT code, on a shifted 2×2×2 mesh, with the ions' part from the harmonic modes at Γ. One soft mode can dominate that part in a cell.", "known_error": "These weren't themselves checked against measurements. In 356 oxide cells both constants were a median 2% above those of a method in VASP, whose static constant erred by about 25% against measured oxides. That one was 1.6 to 1.8 times too high for five of nine films with much La or Zr, and only 0.4 to 0.6 of the four highest measured constants, those of Nb₂O₅, SrTa₂O₆, LaLuO₃ and a bismuth borate.", "electronic_dielectric_constant": 3.27, "static_dielectric_constant": 12.5, "mean_born_charges_e": {"Al": 2.7, "O": -2.06, "Y": 3.66}}, "run_times": ["r²SCAN+rVV10 relaxation, perturbation theory with a field and Allen–Feldman sums in our DFT code (100 atoms): 689 s on 16 vCPUs (AMD EPYC)."]}